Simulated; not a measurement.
{"formula": "K4WO5", "space_group": "P-1", "property": "effective masses", "method": {"name": "r²SCAN without spin–orbit coupling or phonons, as the bare bands' conductivity masses, averaged over each edge's carriers at 300 K", "program": "Our DFT code and BoltzTraP2 26.3.1", "known_error": "We have no test on bands as narrow as its holes', whose masses depend strongly on the functional, and whose real carriers often hop as small polarons, while in our tests the electrons' masses of 12 semiconductors were 8% off HSE06's."}, "notes": ["A carrier's mass is the harmonic mean over directions.", "The distance to the next band is the least at one k-point, among the states within 0.1 eV of the edge.", "A density-of-states mass gives the effective density of states at 300 K, and can lie under the conductivity mass where a band isn't parabolic.", "Values are capped at 50 mₑ. A heavier mass is only rough, and the interpolation's noise can make it far too light.", "Coordinates of k are in the reciprocal axes of the conventional cell.", "The remaining notes are on the crystal's structure and ground state.", "In a wide-gap oxide of Ti, V, Nb, Ta, Mo or W, the gap in r²SCAN is typically 0 to 15% below the measured edge of absorption, by our tests."], "caution": "The crystal's structure or ground state is in some doubt; see the notes after the results.", "structure": {"cell": {"a": 6.262, "b": 10.2, "c": 16.892, "alpha": 94.39, "beta": 92.46, "gamma": 96.2}, "sites": [["K", "2i", 0.0098, 0.0091, 0.179], ["K", "2i", 0.0583, 0.579, 0.4163], ["K", "2i", 0.0776, 0.1916, 0.0044], ["K", "2i", 0.0787, 0.349, 0.2184], ["K", "2i", 0.2304, 0.5385, 0.0574], ["K", "2i", 0.2457, 0.9538, 0.4284], ["K", "2i", 0.2669, 0.4073, 0.8519], ["K", "2i", 0.28, 0.1148, 0.6541], ["K", "2i", 0.4308, 0.9102, 0.0942], ["K", "2i", 0.4449, 0.1613, 0.29], ["K", "2i", 0.4466, 0.5006, 0.6791], ["K", "2i", 0.459, 0.2968, 0.4957], ["W", "2i", 0.0624, 0.7755, 0.5922], ["W", "2i", 0.2177, 0.7315, 0.2489], ["W", "2i", 0.3982, 0.7444, 0.9025], ["O", "2i", 0.037, 0.8827, 0.6836], ["O", "2i", 0.0496, 0.3088, 0.7127], ["O", "2i", 0.072, 0.1815, 0.499], ["O", "2i", 0.0888, 0.7578, 0.1461], ["O", "2i", 0.1387, 0.6362, 0.9238], ["O", "2i", 0.1851, 0.3367, 0.3804], ["O", "2i", 0.2119, 0.6287, 0.5815], ["O", "2i", 0.2715, 0.8968, 0.9264], ["O", "2i", 0.3238, 0.8833, 0.573], ["O", "2i", 0.342, 0.1578, 0.125], ["O", "2i", 0.3423, 0.5908, 0.2057], ["O", "2i", 0.3529, 0.9026, 0.2523], ["O", "2i", 0.3583, 0.7166, 0.3505], ["O", "2i", 0.3706, 0.6618, 0.8012], ["O", "2i", 0.4598, 0.3199, 0.013]], "relaxed_in": "r²SCAN", "starting_structure": "a calculated one from the Materials Project"}, "values": {"electron_mass_mₑ": 1.0, "electron_masses_by_direction_mₑ": {"at 21° from the normal to the bc plane": 0.84, "at 15° from [1−10]": 0.94, "at 13° from c": 1.5}, "electron_density_of_states_mass_mₑ": 0.91, "effective_density_of_conduction_states_at_300_K_per_cm3": 2.2e+19, "conduction_bottom_at": "Γ", "distance_to_the_next_conduction_band_eV": 0.09, "hole_mass_mₑ": "over 50", "hole_masses_by_direction_mₑ": {"at 2° from a": 43, "at 15° from b": "over 50", "at 15° from the normal to the ab plane": "over 50"}, "hole_density_of_states_mass_mₑ": 19, "effective_density_of_valence_states_at_300_K_per_cm3": 2.1e+21, "valence_top_at": "zone-boundary point k = (0, 0.5, −0.5)", "distance_to_the_next_valence_band_eV": 0.0}, "ground_state": {"method": "r²SCAN", "program": "our DFT code", "energy_above_hull_meV_per_atom": 0, "magnetic_order": "none"}, "notes_on_the_results": {"notes": ["Holes, whose edge lies at the zone-boundary point k = (0, 0.5, −0.5): 43.0 mₑ at 2° from a, 150 at 15° from b and 360 at 15° from the normal to the ab plane, with a harmonic mean of 91. Their density-of-states mass, with all bands and valleys, is 18.9 mₑ. At the edge's own wavevector, the next band lies 0.01 eV lower. Among the states within 0.1 eV of the edge, that vertical distance falls to zero.", "The remaining notes are on the crystal's structure and ground state.", "Only estimates put some other structures of this formula higher, so one may still be lower. They rest partly on a stored DFT result in VASP's r²SCAN+rVV10, shifted by a fit to the scale of our DFT code's r²SCAN, and partly on a structure that a learned potential relaxed, and DFT didn't."]}, "run_times": {"this_property": ["Our DFT code, r²SCAN single point with band energies, 5 runs (60 atoms, 12 k-points): from 49 s (bands at 28 k-points) to 4.8 min (bands at 320 k-points) on 16 vCPUs, summing to 13 min.", "BoltzTraP2, band interpolation and Boltzmann transport (60 atoms, 27 bands, 315 irreducible k-points): 7 s on 4 vCPUs (AMD EPYC).", "Together these used 3.5 vCPU-hours."]}}